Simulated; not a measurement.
{"material": "amorphous Si₅₂Ca₂₉P₁₁B₈ oxide", "nominal_atomic_percent": {"B": 2.94, "Ca": 10.64, "O": 63.3, "P": 4.04, "Si": 19.08}, "how_its_cells_were_made": "The learned potential PET-MAD-S 1.6 cooled 6 melts of about 100 atoms (starting temperature 3800 to 4400 K) at 100 to 120 K/ps, with its pressure corrected to DFT's, to 45% of their starting temperature, and then to 300 K in a few ps. VASP, in r²SCAN+rVV10 without spin, then relaxed each glass's atoms and volume at 0 K. Springs kept the hot anions from pairing. So fast a quench leaves more disorder than a real glass has, and the composition may really crystallise or unmix.", "cell": "Number 4 of 6. One cell's values scatter about the glass's.", "atoms_in_the_cell": {"B": 4, "Ca": 10, "O": 64, "P": 4, "Si": 19}, "structure": {"method": "A learned potential's quench, last relaxed in r²SCAN+rVV10 by our DFT code.", "cubic_cell_side_angstrom": 11.015, "positions_angstrom": {"B": [[1.71, 3.27, 7.57], [6.56, 3.26, 2.36], [7.02, 9.7, 3.77], [9.2, 3.84, 9.65]], "Ca": [[2.11, 4.26, 10.24], [7.64, 1.65, 4.33], [6.26, 9.96, 1.25], [4.23, 1.33, 3.48], [0.27, 0.1, 1.58], [10.03, 8.44, 3.47], [2.25, 9.16, 5.12], [7.34, 6.5, 2.82], [5.51, 1.71, 9.97], [1.71, 7.93, 8.96]], "O": [[5.87, 2.9, 3.41], [9.0, 0.15, 10.32], [9.83, 2.73, 9.25], [0.23, 6.3, 2.6], [5.02, 0.97, 1.19], [6.43, 10.71, 10.09], [7.56, 8.73, 2.96], [4.2, 10.49, 4.87], [0.67, 0.88, 10.35], [5.37, 5.52, 8.23], [6.73, 9.48, 5.11], [3.25, 0.63, 10.28], [10.34, 0.65, 8.25], [5.07, 6.94, 2.9], [8.3, 9.45, 8.43], [1.9, 9.11, 2.65], [0.13, 6.63, 8.02], [3.84, 9.73, 1.12], [9.45, 5.02, 8.96], [8.81, 7.38, 7.13], [6.84, 2.24, 8.09], [3.13, 7.35, 1.34], [1.97, 2.39, 8.73], [10.53, 10.64, 3.63], [3.1, 3.15, 4.78], [9.23, 6.72, 1.03], [4.81, 7.97, 9.07], [3.78, 5.07, 1.74], [5.39, 6.05, 10.83], [9.99, 8.0, 9.76], [2.72, 6.32, 3.6], [1.76, 10.72, 8.27], [2.92, 3.99, 7.25], [3.05, 6.12, 9.55], [0.64, 10.93, 5.92], [7.74, 2.56, 2.02], [5.24, 9.89, 7.28], [5.5, 7.51, 6.56], [0.36, 5.16, 0.19], [0.85, 1.88, 4.05], [8.38, 3.85, 10.74], [2.46, 0.88, 1.87], [1.73, 8.97, 0.07], [9.53, 1.51, 5.28], [4.49, 1.39, 7.9], [4.58, 5.31, 5.67], [9.85, 5.08, 6.53], [6.2, 0.86, 6.03], [7.93, 8.87, 10.98], [8.83, 6.59, 4.51], [1.11, 2.68, 6.44], [6.68, 10.92, 3.25], [7.2, 5.49, 6.25], [0.95, 4.61, 4.51], [10.82, 9.14, 7.58], [0.74, 7.42, 4.86], [0.71, 4.27, 8.17], [9.97, 1.95, 0.68], [10.24, 9.1, 1.27], [4.39, 3.56, 10.77], [3.03, 8.37, 7.12], [9.57, 4.35, 2.0], [6.31, 4.41, 1.59], [5.32, 3.06, 6.24]], "P": [[3.74, 6.44, 2.48], [10.59, 5.26, 7.9], [5.71, 1.87, 7.19], [2.53, 8.83, 1.32]], "Si": [[7.86, 10.11, 9.83], [4.57, 8.45, 7.52], [1.42, 3.11, 4.92], [1.96, 0.91, 9.34], [3.57, 0.4, 0.86], [8.98, 3.13, 1.09], [3.93, 3.88, 6.01], [1.08, 6.15, 3.99], [10.12, 1.24, 9.84], [5.01, 4.7, 0.64], [9.41, 8.21, 0.27], [0.3, 10.69, 7.49], [5.53, 10.36, 5.77], [10.79, 0.76, 4.73], [5.71, 5.93, 6.69], [10.44, 5.6, 1.36], [9.51, 8.36, 8.21], [8.67, 6.19, 6.04], [4.61, 6.38, 9.42]]}}, "density": {"method": "The volume that VASP's r²SCAN+rVV10 gave after the learned potential's quench.", "known_error": "It was 4% from the measured density (root mean square) in 45 oxide glasses and dense films.", "g_per_cm3": 2.64}, "thermal_conductivity": {"method": "Calculated by the harmonic theory of Allen and Feldman, in r²SCAN+rVV10 without spin, by our plane-wave PAW DFT code. That relaxed the cell's atoms again at its volume, to 0.003 eV/Å, and found its force constants by perturbation theory, at 500 eV and Γ. They were interpolated to 4×4×4 wavevectors, with the long-ranged forces of the Born charges. A mode's diffusivity sums its couplings to the others by the heat flux, and we gave that sum's delta function a Gaussian's standard deviation of 1.4 meV, which is four spacings of the lower half of the modes. The modes have Bose–Einstein statistics, and the structure is frozen at every temperature. Anharmonicity, the long free paths of sound waves, any electrons' heat and a film's interfaces are left out.", "known_error": "It usually reads low, and it failed its check on films. For about 55 bulk oxide glasses at room temperature, it gave a median 0.8 of the measured value, and 0.65 to 1.1 for eight in ten. About a quarter of those were measured as diffusivities, which we multiplied by our own heat capacities. For 19 oxide and nitride films the median was 0.8 too, but that range was 0.5 to 1.6, and it predicted the changes between one laboratory's films no better than assuming none. In–Zn and In–Ga–Zn oxides read 0.45 to 0.75, and no oxide of Hf or Zr could be checked. Other temperatures are nearly unchecked, and the cold values can be much lower still, as Si₃N₄'s was at 100 K.", "at_300_k_w_per_m_k": 0.737, "along_x_y_and_z_at_300_k_w_per_m_k": [0.673, 0.814, 0.724], "by_temperature_w_per_m_k": {"100 K": 0.402, "150 K": 0.538, "200 K": 0.627, "250 K": 0.69, "300 K": 0.737, "400 K": 0.802, "500 K": 0.842, "600 K": 0.869}}, "dielectric_response": {"method": "Perturbation theory in r²SCAN+rVV10 by our DFT code, on a shifted 2×2×2 mesh, with the ions' part from the harmonic modes at Γ. One soft mode can dominate that part in a cell.", "known_error": "These weren't themselves checked against measurements. In 356 oxide cells both constants were a median 2% above those of a method in VASP, whose static constant erred by about 25% against measured oxides. That one was 1.6 to 1.8 times too high for five of nine films with much La or Zr, and only 0.4 to 0.6 of the four highest measured constants, those of Nb₂O₅, SrTa₂O₆, LaLuO₃ and a bismuth borate.", "electronic_dielectric_constant": 2.49, "static_dielectric_constant": 7.43, "mean_born_charges_e": {"B": 2.24, "Ca": 2.36, "O": -1.66, "P": 3.43, "Si": 3.17}}, "run_times": ["r²SCAN+rVV10 relaxation, perturbation theory with a field and Allen–Feldman sums in our DFT code (101 atoms): 465 s on 16 vCPUs (AMD EPYC)."]}